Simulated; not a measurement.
{"property": "formation energy and charge levels of a defect in a 2D semiconductor or insulator", "host": "monolayer ZrS₂ (1T)", "formula": "ZrS2", "defect": "Y on a site of S", "symbol": "Y_S", "series": ["Atoms on a site of S, in monolayer ZrS₂, with what is put in changing", "Monolayers with Y on the site of an anion, with the host changing"], "method": "Plane-wave PAW DFT in our DFT code, on a free-standing monolayer that repeats only in its plane, with no symmetry and no vibrations. r²SCAN+rVV10 made 72 rough relaxations in a cell of 36 sites at one k-point, from different sites, remade bonds, random moves and net spins, and from the lowest neutral shapes among 120 relaxations in a learned potential. The search had no starts from the learned potential PET-MAD. In 3,051 other cases its starts gave a neutral form over 0.1 eV (4% of a typical gap) below the other first starts' in 1.0%, and such a form of another defect in 2.4%. That test covered only neutral states. r²SCAN+rVV10 relaxed the lowest few at each charge in the main cell of 108 sites at Γ, and HSE06, which has no dispersion here, relaxed the lowest few of those, and each charge's shape at the next. r²SCAN+rVV10 also tried HSE06's lowest. rev-vdW-DF2 relaxed only r²SCAN+rVV10's lowest, or failing that HSE06's. Each of these three functionals has its own lattice, which is held. Forces were brought under 0.025 eV/Å. The charges from −2 to +2 were tried. The screened hybrid is a single point on HSE06's structure. It is r²SCAN with a share of exact exchange that follows the sheet's calculated screening, from 9% at short range to 100% at long range. Spin–orbit coupling is only in the values that name it, which are single points with any moment along the normal. Each listed charge's lowest state in the main cell was tested by our DFT code's search for lower electronic states. A charged cell is corrected to a lone defect by our own form of the dielectric-slab correction (after Komsa and others, Phys. Rev. X 4, 031044), with r²SCAN+rVV10's static polarisabilities and the far atoms' potentials. VASP 6.6.1 repeated r²SCAN+rVV10's structures as single points.", "lab_check_and_known_error": "This kind missed its lab check for levels, sites and ionisation energies, and passed it for the type of doping. The levels were measured by tunnelling in Mo and W dichalcogenides on substrates, while these sheets are free, and are themselves uncertain by 0.1 to 0.35 eV. With spin–orbit shifts added, HSE06's one-electron levels missed 21 measured depths by 0.30 eV on average (14% of the gap, against a mark of 10%), mostly by being shallower, and ordered 87% of clearly different pairs rightly. Its charge transition levels missed 12 by 0.29 eV (15%), the screened hybrid's by 0.27 (14%), and both ordered only 55% rightly. HSE06 had the measured type of doping in 24 of 26 cases, and the site, shape or spin in 10 of 14, some of them measured on thicker crystals, and two hosts' ionisation energies missed by 3% on average. Before doubtful measurements were set aside those were 25 of 29, 10 of 15 and, for three hosts, 6%. No formation energy was checked against a measurement. In r²SCAN+rVV10, and mostly in Mo and W dichalcogenides, a cell about twice as large moved formation energies and levels by 0.02 eV on average (under 1% of the mean energy or gap), though a shallow carrier's can move by 0.2. In that functional VASP repeated 49 formation energies to 0.02 eV on average (0.7% of their mean size), and 99 levels to under 0.01 eV (0.3% of the gap). In 59 cases from across this kind, a search with three times the starts found an HSE06 state that was over 0.1 eV lower (4% of a typical gap) at 10 of 195 charges, by up to 0.85 eV, though at none in a Mo or W dichalcogenide.", "definitions": "A defect counts as named while its guests stay near their sites and no other atom leaves its own by most of a bond. Other defects of the same atoms, such as swaps, weren't searched in full. Charge transition levels are thermodynamic, between the lowest shapes and spins found at each charge, and include the weakly screened energy of charging a sheet in vacuum. Of the band gaps, only the screened hybrid's and G₀W₀'s have that energy too, so a level just beyond another method's edge (a negative depth) can be inside a free sheet's gap. The screened hybrid's depths can be a few tenths of an eV too large, as its gap is mostly wider than G₀W₀'s and lacks spin–orbit coupling. A substrate or a dielectric would narrow the gap, and make donors and acceptors shallower. A carrier spreads over the cell if its mean weight on the outer half of the atoms is over 60% of that on all. A charge that is only such a carrier isn't counted, and a method that doesn't hold a charge has no value for its levels. A defect that is positive at mid-gap acts as a donor, and one that is negative as an acceptor, while a neutral one may still be a deep trap. There two charges are given where a level lies within 0.1 eV, and a neutral defect's spread carrier counts as given up. The screening length is 2π times the in-plane polarisability. One-electron levels are Kohn–Sham eigenvalues above that method's valence band, aligned by the far atoms with no charge correction. They're among the ten bands on either side of the last filled one, less those that spread over the cell. Without spin or spin–orbit coupling each holds two electrons. HSE06's solid reservoirs have r²SCAN+rVV10's cells, which are scaled to its own minimum unless they hold layers, chains or molecules. In a limit that is rich in one of the host's elements, the monolayer sets the other's, and no further compound is considered. A method in which the monolayer is unstable against its elements has no such limits. Heights count from the bent sheet, and nearest atoms are in Å from the defect's middle, with z along the normal. Moments are Hirshfeld's. A small v is a vacancy.", "notes": ["In HSE06 and r²SCAN+rVV10 neutral Y_S is metastable, since the same atoms are lower as another defect, which is described at the end. No barrier between them was calculated, and no other neutral value is of that form.", "Y_S(+2) bends or strains the whole cell, so its energy depends on the cell's size.", "Y_S(+1) has another spin within 0.05 eV in HSE06, so its spin is undecided.", "Y_S(+1) bends or strains the whole cell, so its energy depends on the cell's size.", "Y_S(0) is counted, in r²SCAN+rVV10 and the runs that start from it, with a net spin of 3 μB and another shape. There: One Y lies 0.82 Å outwards and 1.25 Å sideways from a site of S, with 3 S at 2.55, 2.76 and 2.95 Å and 4 Zr at 3.16, 3.50, 3.95 and 4.22 Å. The sheet bends by 0.6 Å across the cell.", "At the charge -1, r²SCAN+rVV10 didn't hold a further electron at the defect.", "At the charge -2, r²SCAN+rVV10 didn't hold a further electron at the defect.", "The charge +3 wasn't tried, and may be stable too."], "host_values": {"lattice_constants_Å": {"HSE06": [3.678], "r²SCAN+rVV10": [3.678], "rev-vdW-DF2": [3.664]}, "bonds_in_HSE06_Å": {"Zr–S": [2.56]}, "band_gap_eV": {"HSE06": 2.05, "screened hybrid": 2.86, "r²SCAN+rVV10": 1.54, "rev-vdW-DF2": 1.14, "r²SCAN+rVV10 with spin–orbit coupling": 1.49, "G₀W₀ from r²SCAN, on HSE06's structure": 2.77}, "valence_band_from_the_vacuum_eV": {"HSE06": -7.11, "screened hybrid": -7.51, "r²SCAN+rVV10": -6.8, "rev-vdW-DF2": -6.59, "r²SCAN+rVV10 with spin–orbit coupling": -6.76}, "static_screening_length_in_r²SCAN+rVV10_Å": 122.3, "carriers_trapped_by_the_perfect_sheet": {"about": "In the same cells and methods, the sheet with no defect was searched for a pair of holes or of electrons that traps itself, from joined atoms and broken bonds, and in HSE06 for a single carrier, from a few distortions. A positive depth means that they are lower trapped than in the band, and a negative one that the state is metastable. No barrier to trapping was calculated, and none of this was checked against a measurement.", "states": [{"carriers": "two holes", "structure_in_HSE06": "Of the host's atoms, these have drawn together: S–S from 3.68 to 2.08 Å. Of the host's atoms, these have drawn apart: S–Zr from 2.56 to 3.67 Å (×2). The sheet bends by 0.3 Å across the cell.", "transition": "(+2/0)", "above_the_valence_band_eV": {"HSE06": -0.04, "screened hybrid": 0.24, "r²SCAN+rVV10": -0.44}}]}, "formation_energy_eV_per_formula_unit": {"HSE06": -5.29, "r²SCAN+rVV10": -5.19, "rev-vdW-DF2": -4.7}}, "formation_energy_when_neutral_eV": {"caution": "Some of these results are doubtful; see the notes after them.", "from hcp Y and α-S": {"HSE06": 3.03, "r²SCAN+rVV10": 2.83, "rev-vdW-DF2": 2.29, "r²SCAN+rVV10 in VASP": 2.85}, "on the two limits": "They are lower bounds, since a guest's own compounds with the host's elements may form first, which can raise them by several eV.", "Zr-rich, with Y from hcp Y": {"HSE06": 0.38, "r²SCAN+rVV10": 0.24, "rev-vdW-DF2": -0.06}, "S-rich, with Y from hcp Y": {"HSE06": 3.03, "r²SCAN+rVV10": 2.83, "rev-vdW-DF2": 2.29}, "notes_on_the_results": {"caution": ["The defect overlaps its images, so this value depends on the cell's size. In r²SCAN+rVV10 it moves by +0.22 eV from Γ to the zone's boundary. In r²SCAN+rVV10, rev-vdW-DF2 and r²SCAN+rVV10 in VASP a carrier spreads over the cell, unlike in HSE06. At the charge 0, r²SCAN+rVV10 has another shape or spin than HSE06, and rev-vdW-DF2 starts from that. At the charge 0 the same atoms were 0.8 eV lower as another defect, in HSE06, which isn't counted."]}}, "charge_with_the_Fermi_level_at_mid_gap": {"HSE06": "+2", "screened hybrid": "+2", "r²SCAN+rVV10": "+2", "rev-vdW-DF2": "+2 or +1"}, "charges_stable_within_the_gap": {"HSE06": [2, 1, 0], "screened hybrid": [2, 1, 0]}, "charge_transition_levels": [{"transition": "(+2/+1)", "caution": "Some of these results are doubtful; see the notes after them.", "from_the_vacuum_eV": {"HSE06": -5.62, "screened hybrid": -5.61, "r²SCAN+rVV10": -5.76, "rev-vdW-DF2": -5.98, "r²SCAN+rVV10 with spin–orbit coupling": -5.76, "r²SCAN+rVV10 in VASP": -5.76}, "above_the_valence_band_eV": {"HSE06": 1.49, "screened hybrid": 1.9, "r²SCAN+rVV10": 1.04, "rev-vdW-DF2": 0.61, "r²SCAN+rVV10 with spin–orbit coupling": 1.0}, "below_the_conduction_band_eV": {"HSE06": 0.56, "screened hybrid": 0.96, "r²SCAN+rVV10": 0.49, "rev-vdW-DF2": 0.52, "r²SCAN+rVV10 with spin–orbit coupling": 0.49}, "notes_on_the_results": {"caution": ["In rev-vdW-DF2 a carrier spreads over the cell, unlike in HSE06."]}}, {"transition": "(+1/0)", "caution": "Some of these results are doubtful; see the notes after them.", "from_the_vacuum_eV": {"HSE06": -5.32, "screened hybrid": -5.35, "r²SCAN+rVV10": -5.46, "rev-vdW-DF2": -5.62, "r²SCAN+rVV10 with spin–orbit coupling": -5.46, "r²SCAN+rVV10 in VASP": -5.46}, "above_the_valence_band_eV": {"HSE06": 1.79, "screened hybrid": 2.16, "r²SCAN+rVV10": 1.34, "rev-vdW-DF2": 0.97, "r²SCAN+rVV10 with spin–orbit coupling": 1.3}, "below_the_conduction_band_eV": {"HSE06": 0.26, "screened hybrid": 0.7, "r²SCAN+rVV10": 0.19, "rev-vdW-DF2": 0.16, "r²SCAN+rVV10 with spin–orbit coupling": 0.19}, "notes_on_the_results": {"caution": ["In r²SCAN+rVV10, rev-vdW-DF2, r²SCAN+rVV10 with spin–orbit coupling and r²SCAN+rVV10 in VASP a carrier spreads over the cell, unlike in HSE06. At the charge 0, r²SCAN+rVV10 has another shape or spin than HSE06, and rev-vdW-DF2 starts from that. At the charge 0 the same atoms were 0.8 eV lower as another defect, in HSE06, which isn't counted."]}}], "agreement_of_the_methods": "HSE06, r²SCAN+rVV10 and rev-vdW-DF2 agree on the sign of the formation energy from the elements, and span 0.74 eV, or 24% of the largest. HSE06, screened hybrid, r²SCAN+rVV10 and rev-vdW-DF2 agree on its charge at mid-gap, though a level lies close to there. From the vacuum, the 4 functionals' (+2/+1) levels span 0.37 eV, or 18% of HSE06's gap. From the vacuum, the 4 functionals' (+1/0) levels span 0.30 eV, or 15% of HSE06's gap.", "states": [{"charge": 2, "method": "HSE06", "net_spin_μB": 1, "structure": "One Y lies 0.87 Å outwards and 1.29 Å sideways from a site of S, with 3 S at 2.55, 2.76 and 2.94 Å and 4 Zr at 3.20, 3.52, 3.97 and 4.27 Å. The sheet bends by 0.6 Å across the cell.", "largest_moments_μB": ["Y 0.24", "Zr 0.20", "Zr 0.11", "Zr 0.06"], "Bader_charges_e": ["Y +1.46"], "one_electron_levels_in_the_gap_eV": {"HSE06": ["0.75: up, filled, 46% on Zr, 27% on S, 27% on Y", "1.58: up, filled, 46% on Zr, 32% on S, 22% on Y", "0.98: down, filled, 46% on Zr, 28% on Y, 26% on S"], "r²SCAN+rVV10 with spin–orbit coupling": ["0.61: filled", "0.78: filled", "1.29: filled"]}, "charge_correction_eV": 2.13, "nearest_atoms": ["Y 0.64 -0.05 1.80", "S 2.98 0.11 0.79", "S 1.09 -2.67 1.07", "S 1.08 2.74 0.95", "Zr -0.67 -2.07 -0.77", "Zr -2.63 1.19 -0.65", "Zr 1.28 1.14 -1.10", "S -2.40 3.00 1.10", "S -2.36 -2.92 1.01", "S -4.15 0.07 1.04", "Zr 3.09 -2.10 -0.56"], "next_states_found": [{"higher_by_eV": {"HSE06": 0.05}, "net_spin_μB": 1, "structure": "One Y lies 0.94 Å outwards and 1.37 Å sideways from a site of S, with 2 S at 2.57 Å and 3 Zr at 3.37 (×2) and 3.85 Å. From it, that site's other neighbours are 1 Zr at 4.49 Å. The sheet bends by 0.5 Å across the cell."}, {"higher_by_eV": {"HSE06": 0.59}, "net_spin_μB": 3, "structure": "One Y lies 0.97 Å beyond the sheet's outer plane of atoms, bridging two atoms, with 2 S at 2.54 Å and 3 Zr at 3.43 (×2) and 3.64 Å. A site of S is empty, and around it Zr–Zr is 4.05 and 4.08 (×2) Å, against 3.68 Å in the perfect sheet. The sheet bends by 0.4 Å across the cell."}]}, {"charge": 1, "method": "HSE06", "net_spin_μB": 0, "structure": "One Y lies 0.84 Å outwards and 1.25 Å sideways from a site of S, with 3 S at 2.54, 2.75 and 2.98 Å and 4 Zr at 3.18, 3.46, 3.93 and 4.22 Å. The sheet bends by 0.6 Å across the cell.", "Bader_charges_e": ["Y +1.42"], "one_electron_levels_in_the_gap_eV": {"HSE06": ["0.89: filled, 46% on Zr, 28% on Y, 26% on S", "1.77: filled, 52% on Zr, 33% on S, 15% on Y"], "r²SCAN+rVV10 with spin–orbit coupling": ["0.67 (×2): filled", "1.41 (×2): filled"]}, "charge_correction_eV": 0.63, "nearest_atoms": ["Y 0.62 -0.06 1.78", "S 2.97 0.13 0.83", "S 1.11 -2.68 1.09", "S 1.10 2.76 0.95", "Zr -0.64 -2.04 -0.75", "Zr -2.60 1.20 -0.63", "Zr 1.34 1.13 -1.09", "S -2.37 3.02 1.11", "S -2.34 -2.91 1.04", "S -4.13 0.08 1.06", "Zr 3.10 -2.06 -0.53"], "next_states_found": [{"higher_by_eV": {"HSE06": 0.0}, "net_spin_μB": 2, "structure": "One Y lies 0.94 Å beyond the sheet's outer plane of atoms, bridging two atoms, with 2 S at 2.56 Å and 3 Zr at 3.34 (×2) and 3.74 Å. A site of S is empty, and around it Zr–Zr is 3.78 and 3.92 (×2) Å, against 3.68 Å in the perfect sheet. The sheet bends by 0.4 Å across the cell."}, {"higher_by_eV": {"HSE06": 0.02}, "net_spin_μB": 2, "structure": "One Y lies 0.84 Å outwards and 1.27 Å sideways from a site of S, with 3 S at 2.55, 2.73 and 3.02 Å and 4 Zr at 3.17, 3.48, 3.91 and 4.26 Å. The sheet bends by 0.6 Å across the cell."}]}, {"charge": 0, "method": "HSE06", "net_spin_μB": 1, "structure": "One Y lies 0.91 Å outwards and 1.37 Å sideways from a site of S, with 2 S at 2.55 and 2.57 Å and 3 Zr at 3.28, 3.31 and 3.72 Å. From it, that site's other neighbours are 1 Zr at 4.44 Å. The sheet bends by 0.4 Å across the cell.", "largest_moments_μB": ["Zr 0.22", "Zr 0.21", "Zr 0.10", "Y 0.10"], "Bader_charges_e": ["Y +1.36"], "one_electron_levels_in_the_gap_eV": {"HSE06": ["0.84: up, filled, 46% on Zr, 28% on Y, 26% on S", "1.61: up, filled, 52% on Zr, 34% on S, 14% on Y", "1.66: up, filled, 55% on Zr, 37% on S, 9% on Y", "0.88: down, filled, 46% on Zr, 28% on Y, 26% on S", "1.71: down, filled, 52% on Zr, 33% on S, 15% on Y"], "r²SCAN+rVV10 with spin–orbit coupling": ["0.53: filled", "0.74: filled", "1.19: filled"]}, "nearest_atoms": ["Y 0.61 -0.32 1.98", "S 2.93 0.34 1.14", "S 1.13 -2.70 1.16", "Zr -2.61 1.47 -0.51", "Zr -0.59 -1.85 -0.70", "Zr 1.32 1.37 -0.74", "S 1.16 3.24 1.08", "S -2.30 -2.69 1.10", "S -2.38 3.34 1.17", "S -4.12 0.34 1.17", "Zr 3.08 -1.81 -0.37", "S -2.51 -0.71 -1.81", "S -0.67 2.46 -1.82"], "next_states_found": [{"higher_by_eV": {"HSE06": 0.06}, "net_spin_μB": 3, "structure": "One Y lies 0.81 Å outwards and 1.25 Å sideways from a site of S, with 3 S at 2.55, 2.76 and 2.96 Å and 4 Zr at 3.15, 3.48, 3.93 and 4.19 Å. The sheet bends by 0.5 Å across the cell."}, {"higher_by_eV": {"HSE06": 0.48}, "net_spin_μB": 5, "structure": "One Y lies 0.75 Å outwards and 1.29 Å sideways from a site of S, with 2 S at 2.59 Å and 4 Zr at 3.25 (×2), 3.69 and 4.33 Å. The sheet bends by 0.4 Å across the cell."}]}], "lowest_neutral_shapes_of_the_search": [{"method": "r²SCAN+rVV10, roughly, in the small cell", "above_the_lowest_eV": 0.0, "net_spin_μB": 1, "structure": "One Y lies 0.89 Å outwards and 1.33 Å sideways from a site of S, with 2 S at 2.57 and 2.61 Å and 4 Zr at 3.27, 3.33, 3.74 and 4.36 Å. The sheet bends by 0.2 Å across the cell."}, {"method": "r²SCAN+rVV10, roughly, in the small cell", "above_the_lowest_eV": 0.02, "net_spin_μB": 1, "structure": "One Y lies 0.82 Å outwards and 1.18 Å sideways from a site of S, with 2 S at 2.64 Å and 4 Zr at 3.21, 3.26, 3.88 and 4.11 Å. The sheet bends by 0.2 Å across the cell."}, {"method": "r²SCAN+rVV10, roughly, in the small cell", "above_the_lowest_eV": 0.02, "net_spin_μB": 1, "structure": "One Y lies 0.84 Å outwards and 1.27 Å sideways from a site of S, with 3 S at 2.55, 2.80 and 2.94 Å and 4 Zr at 3.16, 3.50, 3.92 and 4.18 Å. The sheet bends by 0.2 Å across the cell."}], "the_same_neutral_atoms_as_another_defect": {"lower_by_eV": {"HSE06": 0.76, "r²SCAN+rVV10": 0.57}, "method": "HSE06", "net_spin_μB": 1, "structure": "One Y lies 1.31 Å beyond the sheet's outer plane of atoms, in line with a site of S on the sheet's far side along the normal, with 3 S at 2.51 (×2) and 2.53 Å and 3 Zr at 3.35 and 3.42 (×2) Å. A site of S is empty, and around it Zr–Zr is 4.22 and 4.27 (×2) Å, against 3.68 Å in the perfect sheet. The sheet bends by 0.2 Å across the cell."}, "run_times": ["r²SCAN+rVV10 single point in our DFT code (36 atoms): 11 s on 4 vCPUs (AMD EPYC).", "r²SCAN+rVV10 rough relaxations of the search, up to eight in turn, in our DFT code, 17 runs (36 atoms): 50 to 4,266 s each on 4 vCPUs (AMD EPYC 9755).", "relaxations with a learned potential, and not DFT (36 atoms): 6 s on one shared H100.", "r²SCAN+rVV10 single point in our DFT code, 5 runs (108 atoms): 29 to 190 s each on 16 vCPUs (AMD EPYC, AMD EPYC 9755).", "r²SCAN+rVV10 relaxation in our DFT code, 13 runs (108 atoms): 123 to 925 s each on 16 vCPUs (AMD EPYC 9755).", "HSE06 single point in our DFT code (108 atoms): 15 s on one H200.", "HSE06 relaxation in our DFT code, 13 runs (108 atoms): 13 to 40 s each on one H100.", "r²SCAN+rVV10 search for a lower electronic state in our DFT code, 7 runs (108 atoms): 342 to 996 s each on 16 vCPUs (AMD EPYC 9755).", "HSE06 search for a lower electronic state in our DFT code, 7 runs (108 atoms): 31 to 113 s each on one H100.", "screened hybrid single point in our DFT code (108 atoms): 24 s on one H100.", "screened hybrid single point with a search for a lower electronic state in our DFT code, 3 runs (108 atoms): 56 to 116 s each on one H100.", "rev-vdW-DF2 single point in our DFT code (108 atoms): 21 s on 16 vCPUs (AMD EPYC).", "rev-vdW-DF2 relaxation with a search for a lower electronic state in our DFT code, 3 runs (108 atoms): 136 to 368 s each on 16 vCPUs (AMD EPYC 9755).", "r²SCAN+rVV10 spin–orbit single point in our DFT code (108 atoms): 16 s on one H200.", "r²SCAN+rVV10 spin–orbit single point with a search for a lower electronic state in our DFT code, 3 runs (108 atoms): 16 to 55 s each on one H100."]}